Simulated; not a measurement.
{"formula": "SrPdPtSi2", "space_group": "I-4m2", "property": "relaxed structure and formation energy", "method": {"name": "r²SCAN", "program": "dft", "known_error": "On alloys and other crystals with few anions or none in our tests, it missed measured formation enthalpies by 0.05 eV per atom and volumes by 1.5% on average. Its competing phases and elements may have used any of our builds. Put on one zero, their energies agreed within 0.13 meV per atom in nine of ten, but about one magnetic run in fifty ended in another state."}, "notes": ["A learned potential took the relaxation's first steps, and DFT finished it. No distortion of lower symmetry was looked for, except any that an order of spins or orbitals brings, so the crystal may be unstable against one.", "The values with spin–orbit coupling rest on a further run, with no atom moved. All the others leave it out.", "The hull is built from a list of measured and predicted phases of these elements, in the same method. Most of those were relaxed by a learned potential and then loosely by DFT, which in a few left the potential's cell as it was.", "In our tests the cohesive energies of 22 transition metals missed by 0.4 eV per atom on average, and a compound carries its elements' errors in proportion.", "The states at the Fermi level are averaged over about 0.1 eV.", "The formation energy is relative to fcc Sr (ferromagnetic in r²SCAN, unlike the real metal; the moments lower that metal by about 8 meV per Sr atom), fcc Pd (ferromagnetic in r²SCAN, unlike the real metal; the moments lower that metal by about 10 meV per Pd atom), fcc Pt and diamond Si.", "Our list of phases has no other structure of this formula, so none was compared."], "values": {"formation_energy_eV_per_atom": -0.853, "energy_above_hull_meV_per_atom": 29, "cohesive_energy_eV_per_atom": 5.04, "band_gap_eV": 0.0, "states_at_fermi_level_per_eV_per_atom": 0.51, "unenhanced_sommerfeld_coefficient_mJ_per_K2_per_mol_of_atoms": 1.19, "density_g_per_cm3": 7.99, "volume_Å3_per_atom": 18.52, "magnetic_order": "none", "formation_energy_with_spin_orbit_eV_per_atom": -0.844, "band_gap_with_spin_orbit_eV": 0.0, "states_at_fermi_level_with_spin_orbit_per_eV_per_atom": 0.51, "dimensions_of_bonding": 3, "is_polar": false, "nearest_neighbours_Å": {"Pd–Si": 2.47, "Pt–Si": 2.47, "Sr–Si": 3.3}, "neighbours": {"Sr": "8 Si at 3.30 Å, 4 Pd at 3.30 Å and 4 Pt at 3.30 Å [2 more Si at 3.73 Å]", "Pd": "4 Si at 2.47 Å, 4 Pt at 3.04 Å and 4 Sr at 3.30 Å", "Pt": "4 Si at 2.47 Å, 4 Pd at 3.04 Å and 4 Sr at 3.30 Å", "Si": "2 Pd at 2.47 Å, 2 Pt at 2.47 Å, 1 Si at 2.58 Å and 4 Sr at 3.30 Å [1 more Sr at 3.73 Å]"}, "lowest_mixture_of_other_formulas": [{"formula": "Sr2PdPt3Si4", "space_group": "P-4m2", "share_of_atoms": 0.667, "formation_energy_eV_per_atom": -0.942, "structure_is_from": "Alexandria"}, {"formula": "SrPd2Si2", "space_group": "I4/mmm", "share_of_atoms": 0.333, "formation_energy_eV_per_atom": -0.763, "structure_is_from": "the Materials Project"}], "energy_above_that_mixture_meV_per_atom": 29}, "structure": {"cell": {"a": 4.296, "c": 10.033}, "sites": [["Sr", "2a", 0, 0, 0], ["Pd", "2c", 0, 0.5, 0.25], ["Pt", "2d", 0, 0.5, 0.75], ["Si", "4e", 0, 0, 0.3713]], "relaxed_in": "r²SCAN", "before_relaxation": {"source": "a calculated one from the Alexandria database", "space_group": "I-4m2", "cell": {"a": 4.313, "c": 10.092}, "sites": [["Sr", "2a", 0, 0, 0], ["Pd", "2c", 0, 0.5, 0.25], ["Pt", "2d", 0, 0.5, 0.75], ["Si", "4e", 0, 0, 0.3729]]}}, "notes_on_the_results": {"notes": ["No lower state came from starting with parallel or opposed spins."]}, "run_times": {"relaxation_and_ground_state": ["The learned potential PET-MAD, first guess at the structure, which DFT may not use (5 atoms): 13 s on 4 vCPUs (AMD EPYC).", "r²SCAN single point, 11 runs: from 5 s (5 atoms, 432 k-points, light settings) to 17 s (10 atoms, 216 k-points, spin-polarised, light settings) on 4 vCPUs (AMD EPYC), summing to 1.7 min.", "r²SCAN single point (10 atoms, 256 k-points, spin-polarised, light settings): 13 s on 16 vCPUs (AMD EPYC).", "r²SCAN relaxation (5 atoms, 400 k-points, 4 steps): 11 s on 4 vCPUs (AMD EPYC).", "r²SCAN single point with band energies (5 atoms, 512 k-points, bands at 199 k-points): 18 s on 4 vCPUs (AMD EPYC).", "r²SCAN single point with density of states (5 atoms, 243 k-points, 1,944-point k-mesh for the density of states): 9 s on 4 vCPUs (AMD EPYC).", "r²SCAN+SOC single point with density of states (5 atoms, 243 k-points, 1,944-point k-mesh for the density of states): 14 s on 16 vCPUs (AMD EPYC).", "Together these used 17 vCPU-minutes."]}}